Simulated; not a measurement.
{"property": "capture of carriers at a defect's level", "host": "α-quartz SiO₂", "formula": "SiO2", "space_group": "P3_221", "defect": "Sn on a site of Si next to an interstitial Li", "symbol": "Sn_Si–Li_i", "level": "(0/-1)", "method": "Every value is calculated by DFT, and not measured, in our plane-wave PAW DFT code. Each is under its method's name: the screened hybrid HSE06; DD-r²SCAN, which is r²SCAN with a share of 1/ε∞ = 0.417 of unscreened exact exchange; the middle-range hybrid HISS; or plain r²SCAN, whose gap is too narrow. The cell has 144 sites, on r²SCAN's lattice, with one mean-value k-point and smooth cutoffs centred on 510 eV (HSE06 and HISS) and 540 eV (DD-r²SCAN and r²SCAN). Each charge's start came from a search of many sites, shapes and spins in r²SCAN and HSE06, on an earlier build. HSE06 relaxed those starts. To find two states that a downhill path joins, one charge's structure is then given the other charge and relaxed. Each method relaxed both states at those spins, and followed each along the line through the minima, with closed shells kept unpolarised. Lower electronic states were searched for at both minima's structures, and not at the other points. The points take a looser SCF tolerance than the default, which moved a test's energy by under 0.2 meV. Where the carrier leaves its orbital on the defect, the difference of the two curves is extended as a straight line. Levels have Kumagai and Oba's correction (Phys. Rev. B 89, 195205), and count from that method's own band edges. The ions beyond the cell are added, as a second vibration that a point charge displaces, to the relaxation energies, Huang–Rhys factors, light, barriers and cross-sections. Cross-sections follow Alkauskas, Yan and Van de Walle (Phys. Rev. B 90, 075202), on each method's anharmonic curves. All take HSE06's electron–phonon coupling with the bands within 26 meV of the edge, uncorrected for the cell's charge, and a point charge's Sommerfeld factor at HSE06's harmonic mean mass. That analysis is by our own code. There is no spin–orbit coupling, dispersion term, vibrational entropy or narrowing of the gap by vibrations.", "lab_check": {"result": "This kind missed most of the marks that were set before it was compared with measurements. Only its levels passed. The figures are HSE06's, mostly for Si, Ge and GaN, and no gate oxide or silicon nitride was checked.", "levels": "Passed in HSE06 and DD-r²SCAN, and missed in the other two. 55 of 57 were found, and missed by 0.13 eV on average (10% of the gap), and by up to 0.67. DD-r²SCAN's missed by 0.13, HISS's by 0.18 and r²SCAN's by 0.28. Differences within a host missed by 0.14 eV, which is 90% of their mean size, though those over 0.2 eV had the right sign in 93% of pairs. The only three in oxides (Ga₂O₃ and ZnO) were all about 0.4 eV too shallow (34 to 71% of their depth). HSE06's gaps of GaN and AlN are 8% too narrow, and the other hybrids' 5 to 16% too wide. Oxides' gaps may be further off.", "relaxation_energies": "Missed. 20 were too large by 0.17 eV on average (53% of the measured mean), as an offset and not a factor, and the other hybrids' were larger still. In GaN about 0.07 eV of that comes from how the measured ones are defined. Changes within a host were good to 28%, and those over 0.1 eV had the right sign in 96% of pairs. Ten phonon energies were 37% too low, largely as they leave out the ions beyond the cell.", "light": "Missed. All 16 energies were too low, by 0.45 eV on average (17%; DD-r²SCAN's missed by 12% and HISS's by 11%) and by up to 1.3 in ZnO, though changes over 0.2 eV within a host all had the right sign. Ten widths in GaN were within 11% on average, but their order was unreliable.", "cross_sections": "Missed badly. 30 of 44 got a value. The 16 that release under three times their relaxation energy were off by a median factor of 10, and by up to 10⁵. The other 14 were off by a median factor of about 6,000, and by up to 10¹⁰ or more, nearly all too low, as were all 7 at attractive centres.", "barriers": "Missed. The cross-sections' own had a value for only 11, which missed by 0.02 eV on average, or as much as their size. Of the 16 classical barriers on the curves, 8 were under 0.1 eV, and the rest were 0.12 to 2.3 eV. So a high barrier or a small cross-section here doesn't show that the real capture is slow."}, "known_error": "A random sample, of 69 levels of 25 defects, was repeated in HSE06 in a cell about twice as large, at one k-point. In gaps over 2 eV the levels moved by 0.3% of the gap on average, the relaxation energies by 1.5% of their mean and the barriers by 5% of theirs. In narrower gaps those were 1.3%, 7% and 27%, the last mostly in a few cases. Cross-sections typically moved under twofold, but at worst by over 10⁵ (in Ge). By the later, fuller set of those repeats, about one in nine distances between the minima, and one in seven Huang–Rhys factors, moved by 10% or more. Searching 26 crossings in all coordinates changed their barriers by about 20% of their mean, and lowered 5 by over 0.1 eV. In a small cell, VASP's HSE06 repeated 172 sums of the two relaxation energies to 0.3% of their mean in the wider gaps, and to 0.5% in the narrower. In one more it ended in another electronic state, and was 55% higher. A barrier that rests on an extended curve is rough. Searching 61 defects again, with three times the random moves, found a lower state at 7 of their 183 stable charges (4%).", "definitions": "Q is the mass-weighted distance along the straight line from the higher charge's minimum (x = 0) to the lower's (x = 1). A charge's relaxation energy is its energy at the other's structure above its own minimum. Its phonon energy is from the cell's curvature along Q about that minimum, and its Huang–Rhys factor counts the phonons in its relaxation. A barrier on the curves is the least classical energy at which the two states meet, with the carrier at its band's edge. Tunnelling or a crossing off the line can make a real activation energy far lower, and a repulsive centre's field adds to it. Marcus's is (released − λ)²/4λ, for the mean relaxation energy λ, where the two are within twofold. A capture is inverted if it releases more than the final charge's relaxation energy. Light's energies are vertical ones, between the level and that band's edge. They're given where they lie in the gap and both charges keep the carrier on the defect, and don't show that it glows. A width is at half height, for a Gaussian. It takes one vibration along the line for all those in the cell, and so is narrower than they would give wherever soft and stiff ones both take part. A cross-section is for direct capture by many phonons alone, into one final structure, and is the coefficient over √(3kT/m), with the density-of-states mass. It leaves out capture through excited or hydrogen-like states, other vibrations, Auger capture and light, so a real one can be far larger. The carrier is taken to be in its band, though many oxides trap holes by themselves. A host's atom between the sites, with an empty site beside it, has sometimes just swung aside by about 1 Å, with its bonds whole. A small v is a vacancy.", "notes_with_values_in_HSE06_unless_they_name_another_method": ["Some of these results are doubtful; see the notes after them."], "band_gap_eV": {"HSE06": 7.82, "DD-r²SCAN": 10.58, "HISS": 8.97, "r²SCAN": 6.61}, "level_above_valence_band_eV": {"HSE06": 5.28, "DD-r²SCAN": 7.14, "HISS": 6.07, "r²SCAN": 4.41}, "distance_between_the_minima_u½Å": {"HSE06": 4.59, "DD-r²SCAN": 5.19, "HISS": 5.05, "r²SCAN": 4.59}, "longest_move_of_an_atom_Å": {"HSE06": 0.42, "DD-r²SCAN": 0.4, "HISS": 0.45, "r²SCAN": 0.47}, "part_of_each_relaxation_energy_from_ions_beyond_the_cell_eV": 0.33, "states": [{"charge": 0, "net_spin_μB": 1, "structure_in_HSE06": "One Li lies between the sites, with 4 O at 1.83 to 2.00 Å and 1 Si at 2.59 Å. One Sn lies 0.50 Å from a 4-fold site of Si, with 4 O at 1.97 to 2.11 Å. Those two atoms are 2.90 Å apart.", "relaxation_energy_eV": {"HSE06": 1.54, "DD-r²SCAN": 1.73, "HISS": 1.69, "r²SCAN": 1.45}, "phonon_energy_meV": {"HSE06": 23, "DD-r²SCAN": 23, "HISS": 23, "r²SCAN": 22}, "Huang_Rhys_factor": {"HSE06": 55.0, "DD-r²SCAN": 63.0, "HISS": 63.0, "r²SCAN": 54.0}}, {"charge": -1, "net_spin_μB": 0, "structure_in_HSE06": "One O lies between the sites, with 1 Si at 1.56 Å and 1 Sn at 2.07 Å. One Li lies between the sites, with 4 O at 1.76 to 2.05 Å and 1 Si at 2.62 Å. One Sn lies 0.69 Å from a 4-fold site of Si, with 4 O at 2.05 to 2.44 Å. A 2-fold site of O is empty, 1.07 Å from the O, 3.63 Å from the Li and 1.28 Å from the Sn.", "relaxation_energy_eV": {"HSE06": 1.56, "DD-r²SCAN": 1.7, "HISS": 1.71, "r²SCAN": 1.47}, "phonon_energy_meV": {"HSE06": 23, "DD-r²SCAN": 21, "HISS": 22, "r²SCAN": 23}, "Huang_Rhys_factor": {"HSE06": 56.0, "DD-r²SCAN": 67.0, "HISS": 65.0, "r²SCAN": 53.0}}], "electron_capture": {"reaction": "Sn_Si–Li_i(0) + e⁻ → Sn_Si–Li_i(-1)", "centre": "neutral", "energy_released_eV": {"HSE06": 2.54, "DD-r²SCAN": 3.44, "HISS": 2.9, "r²SCAN": 2.2}, "Marcus's_barrier_eV": {"HSE06": 0.16, "DD-r²SCAN": 0.44, "HISS": 0.21, "r²SCAN": 0.09}, "emitted_light_eV": {"HSE06": 0.98, "DD-r²SCAN": 1.74, "HISS": 1.19, "r²SCAN": 0.73}, "its_width_at_0_K_eV": {"HSE06": 0.6, "DD-r²SCAN": 0.6, "HISS": 0.6, "r²SCAN": 0.58}, "absorbed_light_that_frees_the_carrier_eV": {"HSE06": 4.08, "DD-r²SCAN": 5.17, "HISS": 4.6, "r²SCAN": 3.65}, "direct_multiphonon_cross_section_at_300_K_cm²": {"HSE06": 7.9e-16, "DD-r²SCAN": 4.3e-19, "HISS": 1.7e-16, "r²SCAN": 4.3e-15}, "its_range_among_the_hybrids_in_decades": 3.3, "in_HSE06": {"coupling_eV_per_u½Å": 0.045, "coupling_taken_at": "Sn_Si–Li_i(-1)", "Sommerfeld_factor_at_300_K": 1.0, "coefficient_at_300_K_cm³_per_s": 1.3e-08, "cross_section_cm²": {"150 K": 5e-16, "450 K": 1.3e-15}, "its_activation_energy_near_300_K_eV": 0.03}}, "hole_capture": {"reaction": "Sn_Si–Li_i(-1) + h⁺ → Sn_Si–Li_i(0)", "centre": "attractive", "energy_released_eV": {"HSE06": 5.28, "DD-r²SCAN": 7.14, "HISS": 6.07, "r²SCAN": 4.41}, "barrier_on_the_curves_eV": {"HSE06": "over 2.5", "DD-r²SCAN": "over 2.5", "HISS": "over 2.5"}, "Marcus's_barrier_eV": {"HSE06": 2.24, "DD-r²SCAN": "over 2.5", "HISS": "over 2.5", "r²SCAN": 1.49}, "emitted_light_eV": {"HSE06": 3.74, "DD-r²SCAN": 5.41, "HISS": 4.38, "r²SCAN": 2.96}, "its_width_at_0_K_eV": {"HSE06": 0.6, "DD-r²SCAN": 0.6, "HISS": 0.61, "r²SCAN": 0.59}, "absorbed_light_that_frees_the_carrier_eV": {"HSE06": 6.84, "DD-r²SCAN": 8.84, "HISS": 7.78, "r²SCAN": 5.87}, "doubts_on_the_cross_section": "In HSE06 the capture releases over three times its relaxation energy, where one vibration gives far too little, and other routes usually take over. An attractive centre often captures much faster through its hydrogen-like states.", "direct_multiphonon_cross_section_at_300_K_cm²": {"HSE06": "under 1e-24", "DD-r²SCAN": "under 1e-24", "HISS": "under 1e-24", "r²SCAN": "under 1e-24"}, "in_HSE06": {"coupling_eV_per_u½Å": 0.011, "coupling_taken_at": "Sn_Si–Li_i(0)", "Sommerfeld_factor_at_300_K": 63.0}}, "agreement_between_methods": {"the_level_lies": {"in the gap's upper half": "HSE06, DD-r²SCAN, HISS and r²SCAN"}, "the_lower_barrier_on_the_curves_is": {"the electron's": "HSE06, DD-r²SCAN, HISS and r²SCAN"}, "the_electron's_capture_is": {"inverted": "HSE06, DD-r²SCAN, HISS and r²SCAN"}, "the_hole's_capture_is": {"inverted": "HSE06, DD-r²SCAN, HISS and r²SCAN"}, "range_of_λ_among_the_hybrids_as_percent_of_its_mean": 10}, "atoms_in_HSE06": {"orbital_that_takes_the_carrier": "By Löwdin's projections at x = 0.5 and one k-point, which can make like atoms differ, it has 53% on Sn1 (mostly s), 15% on O1 (mostly p), 12% on O4 (mostly p) and 8% on O3 (mostly p), and 1% on the half of the atoms that is furthest from the defect.", "bonds_and_near_distances_that_change_most_Å_from_0_to_-1": ["O1–Sn1 2.112 → 2.437", "O2–Sn1 2.078 → 2.231", "O4–Sn1 1.975 → 2.067", "O3–Sn1 1.965 → 2.048", "O1–Li1 1.833 → 1.762", "O5–Li1 1.989 → 2.050"], "columns": "atom | place at x = 0, in Å from the defect's middle | move to x = 1, in Å | moments at x = 0 and 1, in μB | Bader charges likewise", "nearest_atoms": ["Li1 | 1.44 0.09 -0.14 | -0.04 0.01 0.10 | 0.00 0.00 | 0.89 0.89", "Sn1 | -1.44 -0.09 0.14 | -0.13 -0.15 0.03 | 0.47 0.00 | 2.02 1.48", "O1 | 0.34 -0.53 1.19 | 0.19 0.08 0.20 | 0.15 0.00 | -1.55 -1.63", "O2 | -0.01 0.67 -1.16 | 0.05 -0.03 0.06 | 0.01 0.00 | -1.58 -1.61", "O3 | -2.21 1.70 0.41 | 0.03 0.01 -0.08 | 0.10 0.00 | -1.50 -1.55", "O4 | -2.47 -0.94 -1.31 | 0.10 0.20 -0.36 | 0.13 0.00 | -1.49 -1.56", "O5 | 2.99 -0.99 -0.75 | -0.01 0.01 0.00 | 0.00 0.00 | -1.69 -1.69", "O6 | 2.99 1.14 0.57 | 0.02 0.03 0.00 | 0.00 0.00 | -1.69 -1.69", "O7 | 2.04 -2.04 2.33 | 0.01 -0.25 0.01 | 0.01 0.00 | -1.68 -1.69"]}, "curves_in_HSE06": {"columns": "x | Q in u½Å | the cell's energy in eV above its own minimum, of Sn_Si–Li_i(0) | of Sn_Si–Li_i(-1). Brackets mark a point that the curve leaves out, as one charge's electrons are changing their state there or before it, and a dash one that wasn't obtained.", "points": ["-1.27 | -5.84 | 2.618 | (5.482)", "-0.96 | -4.40 | 1.419 | 4.150", "-0.65 | -2.98 | 0.618 | 3.054", "-0.33 | -1.52 | 0.153 | 2.084", "0.00 | 0.00 | 0.000 | 1.230", "0.25 | 1.15 | 0.081 | 0.711", "0.50 | 2.30 | 0.316 | 0.323", "0.75 | 3.44 | 0.695 | 0.082", "1.00 | 4.59 | 1.210 | 0.000", "1.33 | 6.09 | 2.078 | 0.145", "1.67 | 7.64 | 3.194 | 0.601", "2.01 | 9.25 | 4.558 | 1.397", "2.39 | 10.95 | 6.218 | 2.596"]}, "host_crystal": {"primitive_cell_Å": ["4.9192 0.0000 0.0000", "-2.4596 4.2602 0.0000", "0.0000 0.0000 5.4160"], "supercell_matrix": [[-2, 1, 0], [-2, -3, 0], [2, 1, 2]], "nearest_image_Å": 13, "means_over_directions_in_r²SCAN": {"optical_permittivity": 2.4, "static_permittivity": 4.5, "mean_longitudinal_optical_phonon_meV": 124}, "masses_of_one_band_and_valley_in_HSE06": {"electron": {"density_of_states": 0.49, "harmonic_mean": 0.49}, "hole": {"density_of_states": 4.2, "harmonic_mean": 3.0}}}, "notes_on_the_results": {"notes_with_values_in_HSE06_unless_they_name_another_method": ["This Sn_Si–Li_i(-1) lies 0.26 eV above the lowest that was found at that charge, and so is metastable. The level between the two charges' lowest states is at 5.02 eV from the valence band's edge.", "A level that involves a strongly relaxed state can depend on the cell. "]}, "run_times": ["HSE06 relaxation and search for lower electronic states in our DFT code, 4 runs (145 atoms): 18 to 39 s each on one H100.", "HSE06 in our DFT code: both charges' relaxations, the points of both curves, and the searches for lower electronic states (145 atoms): 148 s on one H100.", "HSE06 relaxation of the perfect supercell, and band edges in the primitive cell, in our DFT code (144 atoms): 15 s on one H200.", "HSE06 electron–phonon couplings with the band edges in our DFT code (145 atoms): 124 s on one H100.", "DD-r²SCAN in our DFT code: both charges' relaxations, the points of both curves, and the searches for lower electronic states (145 atoms): 182 s on one H100.", "DD-r²SCAN relaxation of the perfect supercell, and band edges in the primitive cell, in our DFT code (144 atoms): 14 s on one H200.", "HISS in our DFT code: both charges' relaxations, the points of both curves, and the searches for lower electronic states (145 atoms): 188 s on one H100.", "HISS relaxation of the perfect supercell, and band edges in the primitive cell, in our DFT code (144 atoms): 24 s on one H200.", "r²SCAN in our DFT code: both charges' relaxations, the points of both curves, and the searches for lower electronic states (145 atoms): 575 s on 32 vCPUs (AMD EPYC 9755).", "r²SCAN relaxation of the perfect supercell, and band edges in the primitive cell, in our DFT code (144 atoms): 10 s on 32 vCPUs (AMD EPYC)."]}